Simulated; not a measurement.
{"formula": "Y6MgNi2", "space_group": "Immm", "property": "Bader charges", "method": {"name": "r²SCAN, with Bader's analysis of the density", "program": "our DFT code", "known_error": "In our tests on over 100 crystals, our DFT code's and VASP's mean charges of an element differed by 0.01 e in the median, and by about 0.3 e at most, in perchlorates, where our DFT code's match a calculation with all the electrons."}, "notes": ["Sites are numbered by element in the order of the structure's list, and are given only where an element's atoms differ by 0.05 e or more.", "A Bader charge is not an oxidation state: in a salt it's usually smaller, and in an alloy it also counts how the atoms share the space.", "Our own script averages the atoms' charges, and gives any maximum of the density on a bond between two like atoms of a non-metal or metalloid to those atoms.", "Electrons between the atoms, as in an electride, count as an atom's unless the density has a maximum there."], "structure": {"cell": {"a": 9.448, "b": 9.772, "c": 10.106}, "sites": [["Y", "8l", 0, 0.2021, 0.2334], ["Y", "8m", 0.309, 0, 0.3225], ["Y", "8n", 0.2885, 0.1824, 0], ["Mg", "2a", 0, 0, 0], ["Mg", "2c", 0.5, 0.5, 0], ["Ni", "4g", 0, 0.3454, 0], ["Ni", "4j", 0.5, 0, 0.1168]], "relaxed_in": "r²SCAN", "starting_structure": "a calculated one from the Alexandria database"}, "values": {"mean_charges_e": {"Y": 0.95, "Mg": -1.39, "Ni": -2.16}, "charges_of_unlike_sites_e": {"Y1": 0.58, "Y2": 1.14, "Y3": 1.14, "Mg1": -1.15, "Mg2": -1.64, "Ni1": -2.29, "Ni2": -2.04}, "mean_basin_volumes_Å3": {"Y": 23.4, "Mg": 35.2, "Ni": 28.9}}, "ground_state": {"method": "r²SCAN", "program": "our DFT code", "energy_above_hull_meV_per_atom": 15, "magnetic_order": "none"}, "run_times": {"this_property": ["Our DFT code, r²SCAN single point with Bader charges (18 atoms, 192 k-points): 28 s on 16 vCPUs (AMD EPYC)."]}}